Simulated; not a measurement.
{"capacitor": "A film of polar (Pca2₁) Hf₀.₅Zr₀.₅O₂ (001), 8 cation planes thick, at the polar bulk's lattice, between Ti-ended TiN(111) electrodes, with 1/2 O removed and 1/2 F added for each outermost cation at the top face", "model": "It's a periodic stack at 0 K, which starts as one domain with abrupt, coherent interfaces, though the search may move their outermost anions. One slab of the electrode joins the film's top to the next image's bottom, which shorts the capacitor. The cell's area is 79.2 Å², each plane has 6 of the film's cations, and the electrodes are strained onto it. The alloy is one ordered arrangement, with the same composition in every layer, so its gap can differ from a random alloy's. Unless a change is named, the film starts stoichiometric, with each face ending in half of a plane of O, one for each outermost cation. Polarisation is counted from the cubic fluorite's, with every O kept between its two planes of cations.", "method": "Plane-wave PAW DFT in VASP 6.6.1 at 520 eV, with 2 irreducible k-points, Gaussian smearing of 0.15 eV and no spin. For each face the learned potential PET-MAD proposed structures, from a basin-hopping search of the registry and the outermost atoms' places, at one orientation of the electrode. Where it found several low ones, they were ranked by three DFT steps each, in a film of 6 cation planes whose middle was held as in the bulk. The whole stack's atoms and its third cell vector were then relaxed in r²SCAN+rVV10, with PET-MAD proposing the steps. Every other method is a single point on that structure. A barrier is the distance from the Fermi level to the film's band edge, extrapolated to its outermost cations along the straight line of the electrostatic potential at its middle's atoms, whose slope is the field. In a polar (001) fluorite that line is fitted with a tail from each face, which falls to 31% a plane, so its field is the one that the middle would have without the faces' distortions. r²SCAN+rVV10's edges are those of a crystal that repeats the film's middle, on a Γ-centred mesh and without spin–orbit coupling. Each other method's edges are those, moved by its difference from r²SCAN+rVV10 in the bulk. r²SCAN+rVV10, PBEsol, LDA and RPBE, whose gaps are too small, are each self-consistent in the whole stack, as is TASK, whose gap is wider. The values with HSE06's edges keep r²SCAN+rVV10's potential and Fermi level in the stack. The polarisation is the Berry phase of the crystal that repeats the middle, and the displacement field adds the electrons' response to the film's field, by PBEsol's optical permittivity. A layer's offset is null where it lacks a fifth or more of the bulk's anions. A contact is a pair within 1.2 times the sum of its covalent radii, and isn't a bond where anions lie between two metals.", "known_errors": "These ideal interfaces miss our marks against measured ones, which are rough, oxidised and full of defects. Our 52 barriers with HSE06's edges are a mean of 0.6 eV (28%) off, counting three that we couldn't calculate as wholly wrong, and their changes between electrodes 0.47 eV (94%), with 71% of signs right. In GaN the Fermi level always came out too near the valence band, by up to 1.2 eV. In our own tests, HSE06 in the whole stack differed from its edges alone by a mean of 0.15 eV, and by up to 0.7 (25%). An electrode twice as thick moved two stacks' barriers by up to 0.07 eV (3%), and Quantum ESPRESSO matched VASP's PBEsol barriers to a mean of 0.01 eV (under 1%). The barriers' changes on switching also miss our mark. Eight are a mean of 0.7 eV (130%) from measured ones, which is worse than guessing no change. SrRuO₃'s screening length on BaTiO₃ is 2.1 and 3.4 times two measured ones. An electrode twice as thick moved two stacks' changes by 0.05 eV (14 and 10%). The four built-in voltages that we checked against measurements were a mean of 1.3 V (about 190%) off, and two had the wrong sign. These energies have no measured values to be checked against. Faces of nearly the same energy can have very different barriers, and the search can miss a lower one. Between HfO₂, Hf₀.₅Zr₀.₅O₂ and ZrO₂ on one electrode, beyond the usual shift between those films, 30% of the barriers differed by over 0.25 eV (14% of their mean), and the worst by 2.5 eV, which can reverse the change on switching. So such a difference may come from the face that was found, and not from the film or electrode.", "numerical_checks": {"polarised_upwards": "The relaxation took 8 DFT points, and left a largest force of 0.016 eV/Å. With the faces' tails fitted, r²SCAN+rVV10's voltage across the film, as the top's barrier less the bottom's, is -0.15 V, where a plain line gives -0.20. A single point with spin ended with moments of up to 0.27 µB, on Ti, and an energy 0.045 eV a cell lower. A finer k-mesh moves PBEsol's barriers by up to 0.003 eV (0.1% of its gap), and the voltage across the film from -0.091 to -0.085 V (by 6%). Spin moves r²SCAN+rVV10's barriers by up to 0.050 eV (1.1% of its gap), and the voltage across the film from -0.146 to -0.102 V (by 30%).", "polarised_downwards": "The relaxation took 12 DFT points, and left a largest force of 0.054 eV/Å. With the faces' tails fitted, r²SCAN+rVV10's voltage across the film, as the top's barrier less the bottom's, is 0.51 V, where a plain line gives 0.32. A single point with spin ended with moments of up to 0.26 µB, on Ti, and an energy 0.048 eV a cell lower. A finer k-mesh moves PBEsol's barriers by up to 0.003 eV (0.1% of its gap), and the voltage across the film from 0.447 to 0.452 V (by 1%). Spin moves r²SCAN+rVV10's barriers by up to 0.014 eV (0.3% of its gap), and the voltage across the film from 0.515 to 0.529 V (by 3%)."}, "the_film's_bulk": {"lattice": "stress-free", "atoms_in_its_cell": 12, "that_cell's_r²SCAN+rVV10_edges_A": [5.245, 5.035, 5.057], "angles_deg": [90.0, 90.0, 90.0], "gaps_eV": {"r²SCAN+rVV10": 4.59, "PBEsol": 4.03, "LDA": 3.97, "RPBE": 4.14, "TASK": 5.33, "HSE06": 5.75}, "the_polar_phase's_r²SCAN+rVV10_polarisation_across_the_film_uC_per_cm2": 54.7, "its_PBEsol_optical_permittivity": 5.22}, "the_electrodes": {"crystal": "rock-salt TiN", "face": "Ti-ended TiN(111)", "r²SCAN+rVV10_bulk_a_b_c_A": [4.222, 4.222, 4.222], "principal_strains_to_fit_the_film_percent": [1.4, 1.2], "atomic_planes": 7, "atoms_in_its_first_plane": {"Ti": 10}}, "on_switching": {"about": "Each polarity has its own lowest interfaces, so these include any change in their bonding or registry, which a real electrode may not follow. The effective screening length is ε₀ times the barrier's change over the displacement field's, and is negative where that bonding outweighs the imperfect screening.", "the_bottom_electrode": {"electron_barrier_with_the_polarisation_pointing_away_less_towards_it_eV": {"r²SCAN+rVV10": 0.51, "PBEsol": 0.42, "LDA": 0.41, "RPBE": 0.45, "TASK": 0.62, "the_methods_agree_in_sign": "yes", "PBEsol_on_a_finer_k-mesh": 0.42, "r²SCAN+rVV10_with_spin": 0.47}, "r²SCAN+rVV10_effective_screening_length_A": 0.045}, "the_top_electrode": {"electron_barrier_with_the_polarisation_pointing_away_less_towards_it_eV": {"r²SCAN+rVV10": 0.15, "PBEsol": 0.12, "LDA": 0.11, "RPBE": 0.12, "TASK": 0.18, "the_methods_agree_in_sign": "yes", "PBEsol_on_a_finer_k-mesh": 0.12, "r²SCAN+rVV10_with_spin": 0.16}, "r²SCAN+rVV10_effective_screening_length_A": 0.013}, "built-in_voltage_as_the_top's_electron_barrier_less_the_bottom's_interpolated_to_no_displacement_field_V": {"r²SCAN+rVV10": 0.2, "PBEsol": 0.19, "LDA": 0.18, "RPBE": 0.2, "TASK": 0.22, "the_methods_agree_in_sign": "yes"}, "mean_of_the_two_electron_barriers_upwards_less_downwards_eV": {"r²SCAN+rVV10": 0.18, "PBEsol": 0.15, "LDA": 0.15, "RPBE": 0.17, "TASK": 0.22, "the_methods_agree_in_sign": "yes"}, "energy_polarised_upwards_less_downwards_J_per_m2": {"r²SCAN+rVV10": -0.19, "PBEsol": -0.1, "LDA": -0.04, "RPBE": -0.22, "the_methods_agree_in_sign": "yes", "PBEsol_on_a_finer_k-mesh": -0.1, "r²SCAN+rVV10_with_spin": -0.19}, "r²SCAN+rVV10_voltage_on_the_top_electrode_that_would_make_both_equally_stable_to_first_order_V": 0.19}, "what_the_change_does": {"about": "These are against the same capacitor with no change. The changed face was searched afresh, so they include any change in its reconstruction or registry, which can outweigh a small change's own effect. The O goes to O₂ and the F comes from F₂ at 0 K, with no zero-point energy or correction of the molecule's binding.", "without_the_change": "It stays polar, with 90% of the bulk's polarisation across its middle, though at a face it became distorted.", "polarised_upwards": {"outcome": "It stays polar, with 97% of the bulk's polarisation across its middle.", "shift_of_the_top's_electron_barrier_eV": {"r²SCAN+rVV10": 0.38, "PBEsol": 0.35, "LDA": 0.34, "RPBE": 0.37, "TASK": 0.44, "the_methods_agree_in_sign": "yes"}, "energy_of_the_change_eV_for_each_atom_replaced": {"r²SCAN+rVV10": 0.64, "PBEsol": 0.75, "LDA": 0.9, "RPBE": 0.47, "the_methods_agree_in_sign": "yes", "PBEsol_on_a_finer_k-mesh": 0.76, "r²SCAN+rVV10_with_spin": 0.66}}, "polarised_downwards": {"outcome": "It stays polar, with 90% of the bulk's polarisation across its middle, though at a face it became distorted.", "shift_of_the_top's_electron_barrier_eV": {"r²SCAN+rVV10": 0.0, "PBEsol": 0.0, "LDA": -0.01, "RPBE": 0.0, "TASK": -0.01, "the_methods_agree_in_sign": "too close to tell"}, "energy_of_the_change_eV_for_each_atom_replaced": {"r²SCAN+rVV10": 0.95, "PBEsol": 0.92, "LDA": 0.97, "RPBE": 0.83, "the_methods_agree_in_sign": "yes", "PBEsol_on_a_finer_k-mesh": 0.92, "r²SCAN+rVV10_with_spin": 0.97}}}, "polarised_upwards": {"outcome": "It stays polar, with 97% of the bulk's polarisation across its middle.", "between_the_outermost_cation_planes_A": 17.57, "barriers_at_the_bottom_and_top_eV": {"HSE06's edges on r²SCAN+rVV10's line-up": {"for_electrons": [1.34, 1.2], "for_holes": [4.43, 4.58]}, "r²SCAN+rVV10": {"for_electrons": [0.92, 0.77], "for_holes": [3.69, 3.84]}, "PBEsol": {"for_electrons": [0.75, 0.66], "for_holes": [3.29, 3.38]}, "LDA": {"for_electrons": [0.73, 0.64], "for_holes": [3.27, 3.36]}, "RPBE": {"for_electrons": [0.8, 0.69], "for_holes": [3.36, 3.47]}, "TASK": {"for_electrons": [1.15, 0.95], "for_holes": [4.2, 4.4]}, "PBEsol_on_a_finer_k-mesh": {"for_electrons": [0.75, 0.67], "for_holes": [3.3, 3.38]}, "r²SCAN+rVV10_with_spin": {"for_electrons": [0.87, 0.77], "for_holes": [3.75, 3.85]}}, "upward_field_in_the_film_MV_per_cm": {"r²SCAN+rVV10": -0.8, "PBEsol": -0.5, "LDA": -0.5, "RPBE": -0.6, "TASK": -1.1}, "r²SCAN+rVV10_in_the_middle": {"upward_polarisation_of_its_structure_at_no_field_uC_per_cm2": 52.8, "upward_displacement_field_uC_per_cm2": 52.4, "strain_across_the_film_percent": 0.0}, "r²SCAN+rVV10_cation_planes_from_the_bottom": {"height_A": [0.0, 2.49, 5.02, 7.55, 10.08, 12.61, 15.15, 17.57], "cations'_offset_above_their_layer's_anions_A": [null, 0.27, 0.28, 0.28, 0.28, 0.28, 0.27, null], "that_offset_in_the_bulk_A": [0.29, 0.29, 0.29, 0.29, 0.29, 0.29, 0.29, 0.29], "states_at_the_Fermi_level_per_eV_and_cation": [0.21, 0.011, 0.0015, 0.0002, 0.00041, 0.005, 0.052, 0.26], "cations'_mean_Bader_charge_e": [2.2, 2.67, 2.67, 2.67, 2.67, 2.67, 2.63, 1.76]}, "r²SCAN+rVV10_interfaces": {"bottom": {"outermost_cations_to_the_electrode's_first_plane_A": 2.78, "that_plane's_buckling_A": 0.16, "outermost_non-metals'_heights_beyond_those_cations_A": {"O": [1.39, 1.44, 1.5, 1.51, 1.66, 1.67]}, "contacts_from_the_film_to_the_electrode": [{"pair": "O–Ti", "per_nm2": 22.7, "shortest_and_mean_A": [2.08, 2.16]}, {"pair": "Zr–Ti", "per_nm2": 13.9, "shortest_and_mean_A": [2.91, 3.47]}, {"pair": "Hf–Ti", "per_nm2": 12.6, "shortest_and_mean_A": [2.94, 3.4]}], "Bader_charge_of_the_electrode's_nearer_half_e_per_nm2": 6.12, "outermost_non-metals'_mean_Bader_charges_e": {"O": -1.4}, "search": "PET-MAD relaxed 192 structures, and DFT tried 4. In J/m² over the chosen one they had 0.05, 0.00, 0.08, 0.08 in r²SCAN+rVV10, roughly, and -0.01, 0.00, 0.02, 0.09 on PET-MAD."}, "top": {"outermost_cations_to_the_electrode's_first_plane_A": 2.59, "that_plane's_buckling_A": 0.17, "outermost_non-metals'_heights_beyond_those_cations_A": {"F": [0.44, 0.5, 0.7], "O": [1.19, 1.36, 1.37]}, "contacts_from_the_film_to_the_electrode": [{"pair": "O–Ti", "per_nm2": 11.4, "shortest_and_mean_A": [2.06, 2.15]}, {"pair": "F–Ti", "per_nm2": 3.8, "shortest_and_mean_A": [2.11, 2.19]}, {"pair": "Hf–Ti", "per_nm2": 12.6, "shortest_and_mean_A": [2.89, 3.2]}, {"pair": "Zr–Ti", "per_nm2": 13.9, "shortest_and_mean_A": [2.96, 3.33]}], "the_film_is_reconstructed_here": "Its atoms under the outermost cations lie up to 0.6 Å from the bulk's sites.", "Bader_charge_of_the_electrode's_nearer_half_e_per_nm2": 3.79, "outermost_non-metals'_mean_Bader_charges_e": {"F": -0.83, "O": -1.43}, "search": "PET-MAD relaxed 192 structures, and DFT tried 4. In J/m² over the chosen one they had 0.00, 0.05, 0.06, 0.12 in r²SCAN+rVV10, roughly, and 0.00, 0.02, 0.03, 0.23 on PET-MAD."}}, "r²SCAN+rVV10_structure": {"formula": "O93Hf24Zr24F3Ti40N30", "cell_A": [[5.245, 0.0, 0.0], [0.005, 15.105, 0.0], [-1.674, -2.319, 30.039]], "only_these_atoms_are_printed": "those from 0.7 Å inside the outermost cations' planes to 3.7 Å outside", "atoms_x_y_z_A": "Ti 3.41 12.00 -2.87; Ti 0.81 10.47 -2.84; Ti 0.75 13.53 -2.83; Ti 0.77 4.49 -2.79; Ti 3.42 2.89 -2.77; Ti 3.27 15.02 -2.77; Ti 0.67 1.44 -2.75; Ti 3.38 5.96 -2.73; Ti 3.32 8.99 -2.72; Ti 0.76 7.47 -2.70; O 1.70 12.03 -1.67; O 4.32 10.57 -1.66; O 4.23 1.29 -1.51; O 1.45 14.96 -1.50; O 4.12 13.54 -1.44; O 1.46 9.06 -1.39; Hf 5.10 14.98 -0.06; Zr 2.56 2.42 -0.03; Zr 2.53 7.50 -0.03; Hf 5.18 4.91 -0.01; Hf 5.20 9.85 0.04; Zr 2.60 12.52 0.08; O 3.48 5.88 0.70; Zr 2.40 10.23 17.37; Hf 5.13 7.22 17.45; Zr 2.68 4.95 17.64; Hf 0.25 2.76 17.65; Zr 2.80 14.62 17.65; Hf 0.24 12.70 17.67; F 4.35 10.94 18.01; F 1.79 1.33 18.07; F 4.36 1.11 18.27; O 3.48 6.76 18.77; O 0.94 14.22 18.93; O 0.80 8.28 18.95; Ti 4.38 5.15 20.05; Ti 4.28 11.20 20.10; Ti 1.76 6.70 20.12; Ti 1.74 12.67 20.16; Ti 4.39 14.16 20.16; Ti 1.68 3.69 20.18; Ti 1.71 0.59 20.19; Ti 4.32 8.14 20.20; Ti 1.67 9.64 20.22; Ti 4.32 2.15 20.22; N 2.57 2.16 21.25"}}, "polarised_downwards": {"outcome": "It stays polar, with 90% of the bulk's polarisation across its middle, though at a face it became distorted.", "between_the_outermost_cation_planes_A": 17.45, "barriers_at_the_bottom_and_top_eV": {"HSE06's edges on r²SCAN+rVV10's line-up": {"for_electrons": [0.83, 1.35], "for_holes": [4.9, 4.39]}, "r²SCAN+rVV10": {"for_electrons": [0.41, 0.93], "for_holes": [4.17, 3.65]}, "PBEsol": {"for_electrons": [0.33, 0.78], "for_holes": [3.68, 3.23]}, "LDA": {"for_electrons": [0.32, 0.75], "for_holes": [3.64, 3.21]}, "RPBE": {"for_electrons": [0.34, 0.82], "for_holes": [3.78, 3.31]}, "TASK": {"for_electrons": [0.53, 1.13], "for_holes": [4.78, 4.18]}, "PBEsol_on_a_finer_k-mesh": {"for_electrons": [0.33, 0.78], "for_holes": [3.68, 3.23]}, "r²SCAN+rVV10_with_spin": {"for_electrons": [0.4, 0.93], "for_holes": [4.18, 3.65]}}, "upward_field_in_the_film_MV_per_cm": {"r²SCAN+rVV10": 2.9, "PBEsol": 2.6, "LDA": 2.5, "RPBE": 2.7, "TASK": 3.5}, "r²SCAN+rVV10_in_the_middle": {"upward_polarisation_of_its_structure_at_no_field_uC_per_cm2": -49.4, "upward_displacement_field_uC_per_cm2": -48.0, "strain_across_the_film_percent": 0.2}, "r²SCAN+rVV10_cation_planes_from_the_bottom": {"height_A": [0.0, 2.31, 4.82, 7.36, 9.89, 12.42, 14.96, 17.45], "cations'_offset_above_their_layer's_anions_A": [null, -0.18, -0.26, -0.26, -0.26, -0.26, -0.25, null], "that_offset_in_the_bulk_A": [-0.29, -0.29, -0.29, -0.29, -0.29, -0.29, -0.29, -0.29], "states_at_the_Fermi_level_per_eV_and_cation": [0.34, 0.063, 0.015, 0.0012, 0.00026, 0.0012, 0.016, 0.19], "nearest_phase_of_each_pair_of_neighbouring_layers": ["distorted", "polar downwards", "polar downwards", "polar downwards", "polar downwards", "polar downwards", "polar downwards"], "cations'_mean_Bader_charge_e": [1.96, 2.54, 2.64, 2.67, 2.67, 2.67, 2.66, 2.12]}, "r²SCAN+rVV10_interfaces": {"bottom": {"outermost_cations_to_the_electrode's_first_plane_A": 2.63, "that_plane's_buckling_A": 0.22, "outermost_non-metals'_heights_beyond_those_cations_A": {"O": [1.26, 1.27, 1.29, 1.29, 1.42, 1.54]}, "contacts_from_the_film_to_the_electrode": [{"pair": "O–Ti", "per_nm2": 22.7, "shortest_and_mean_A": [2.08, 2.18]}, {"pair": "Hf–Ti", "per_nm2": 12.6, "shortest_and_mean_A": [2.86, 3.27]}, {"pair": "Zr–Ti", "per_nm2": 12.6, "shortest_and_mean_A": [2.86, 3.31]}], "the_film_is_reconstructed_here": "Its atoms under the outermost cations lie up to 0.9 Å from the bulk's sites.", "Bader_charge_of_the_electrode's_nearer_half_e_per_nm2": 5.83, "outermost_non-metals'_mean_Bader_charges_e": {"O": -1.41}, "search": "PET-MAD relaxed 192 structures, and DFT tried 4. In J/m² over the chosen one they had 0.00, 0.08, 0.08, 0.11 in r²SCAN+rVV10, roughly, and 0.00, 0.01, 0.04, 0.08 on PET-MAD."}, "top": {"outermost_cations_to_the_electrode's_first_plane_A": 2.85, "that_plane's_buckling_A": 0.2, "outermost_non-metals'_heights_beyond_those_cations_A": {"F": [0.99, 1.23, 1.56], "O": [1.48, 1.5, 1.66]}, "contacts_from_the_film_to_the_electrode": [{"pair": "O–Ti", "per_nm2": 11.4, "shortest_and_mean_A": [2.03, 2.12]}, {"pair": "F–Ti", "per_nm2": 6.3, "shortest_and_mean_A": [2.03, 2.18]}, {"pair": "Hf–Ti", "per_nm2": 13.9, "shortest_and_mean_A": [2.96, 3.47]}, {"pair": "Zr–Ti", "per_nm2": 11.4, "shortest_and_mean_A": [2.98, 3.42]}], "Bader_charge_of_the_electrode's_nearer_half_e_per_nm2": 4.47, "outermost_non-metals'_mean_Bader_charges_e": {"F": -0.83, "O": -1.42}, "search": "PET-MAD relaxed 192 structures, and DFT tried 4. In J/m² over the chosen one they had 0.16, 0.15, 0.01, 0.00 in r²SCAN+rVV10, roughly, and -0.03, -0.03, -0.02, 0.00 on PET-MAD."}}, "r²SCAN+rVV10_structure": {"formula": "O93Hf24Zr24F3Ti40N30", "cell_A": [[5.245, 0.0, 0.0], [0.005, 15.105, 0.0], [0.717, 7.489, 30.021]], "only_these_atoms_are_printed": "those from 0.7 Å inside the outermost cations' planes to 3.7 Å outside", "atoms_x_y_z_A": "N 2.73 7.43 -3.69; N 0.07 8.95 -3.68; Ti 3.62 15.02 -2.73; Ti 0.93 1.41 -2.70; Ti 0.96 13.51 -2.67; Ti 3.54 2.93 -2.67; Ti 0.98 7.45 -2.65; Ti 3.62 5.88 -2.64; Ti 0.91 4.46 -2.61; Ti 3.48 11.98 -2.58; Ti 3.58 8.92 -2.57; Ti 0.93 10.47 -2.52; O 1.85 15.03 -1.54; O 4.42 1.42 -1.42; O 4.33 13.70 -1.29; O 1.75 3.03 -1.29; O 1.78 12.02 -1.27; O 4.41 4.26 -1.26; Zr 2.63 4.95 -0.13; Zr 2.62 10.05 -0.03; Hf 0.08 12.38 -0.02; Hf 0.09 2.69 -0.02; Hf 5.24 7.69 0.02; Zr 2.98 14.98 0.16; O 1.68 9.11 16.77; Zr 2.76 2.44 17.19; Hf 0.11 5.14 17.40; Hf 5.24 10.04 17.49; Zr 2.70 7.51 17.53; Zr 2.64 12.60 17.55; Hf 0.11 14.97 17.57; F 4.56 1.65 18.44; F 1.82 1.20 18.69; O 0.89 13.49 18.93; O 3.44 8.92 18.96; F 3.10 3.40 19.02; O 0.65 4.19 19.12; Ti 4.27 7.44 20.22; Ti 4.39 13.41 20.23; Ti 1.60 5.88 20.25; Ti 1.73 8.94 20.25; Ti 4.23 10.34 20.25; Ti 1.60 12.00 20.28; Ti 1.71 14.86 20.33; Ti 4.33 4.44 20.39; Ti 1.56 2.91 20.41; Ti 4.32 1.23 20.42"}}, "run_times": ["r²SCAN+rVV10 relaxation of the film's bulk crystal in VASP (12 atoms): 974 s on 32 vCPUs (AMD EPYC).", "r²SCAN+rVV10, PBEsol, LDA, RPBE, TASK band edges of the film's bulk crystal in VASP (12 atoms): 110 s on 32 vCPUs (AMD EPYC).", "HSE06 band edges of the film's bulk crystal in VASP (12 atoms): 2,856 s on 32 vCPUs (AMD EPYC).", "r²SCAN+rVV10 Berry phases and PBEsol optical permittivity of the film's bulk crystal in VASP (12 atoms): 1,084 s on 32 vCPUs (AMD EPYC).", "r²SCAN+rVV10 relaxation of an electrode's bulk crystal in VASP (8 atoms): 752 s on 16 vCPUs (AMD EPYC).", "r²SCAN+rVV10 relaxation and single points of a molecule in VASP, 2 runs (2 atoms): 257 to 313 s each on 16 vCPUs (AMD EPYC).", "search for an interface's structure with the learned potential PET-MAD, 4 runs (142 atoms): 619 to 868 s each on 32 vCPUs (AMD EPYC, Intel Xeon).", "first relaxation of a capacitor with the learned potential PET-MAD, 18 runs (178 to 214 atoms): 18 to 47 s each on 8 vCPUs (AMD EPYC, Intel Xeon).", "r²SCAN+rVV10 relaxation of a capacitor in VASP, with steps from PET-MAD, 20 runs (178 to 214 atoms): 2,611 to 10,964 s each on 32 vCPUs (AMD EPYC, Intel Xeon).", "r²SCAN+rVV10 single point of a capacitor in VASP, with Bader charges by critic2, 3 runs (214 atoms): 1,989 to 5,378 s each on 32 vCPUs (AMD EPYC).", "PBEsol, LDA, RPBE single points of a capacitor in VASP, 3 runs (214 atoms): 2,857 to 4,723 s each on 32 vCPUs (AMD EPYC, Intel Xeon).", "PBEsol single point of a capacitor in VASP, 3 runs (214 atoms): 2,929 to 3,536 s each on 32 vCPUs (AMD EPYC, Intel Xeon).", "r²SCAN+rVV10 single point of a capacitor with spin in VASP, 3 runs (214 atoms): 4,644 to 5,934 s each on 32 vCPUs (AMD EPYC).", "TASK single point of a capacitor in VASP, 3 runs (214 atoms): 1,863 to 2,745 s each on 32 vCPUs (AMD EPYC).", "r²SCAN+rVV10 band edges and Berry phase of a crystal that repeats the film's middle in VASP, 3 runs (12 atoms): 80 to 202 s each on 32 vCPUs (AMD EPYC, Intel Xeon)."]}